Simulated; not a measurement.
{"title": "Sb dissolved in Mo₃Al", "series": ["Guests in Mo₃Al, on the Al site", "Guests in Mo₃Al, on the Mo site", "Sb in intermetallic compounds, on a host atom's site"], "method": "Plane-wave PAW DFT in our DFT code, in a neutral periodic cell of the ideal crystal, of fixed size, at 0 K, with no zero-point energy or spin–orbit coupling. The learned potentials PET-MAD-S 1.6 and PET-OMat-S 1.0 proposed starting structures, and give none of the values. r²SCAN relaxed them with quicker settings: a 2×2×2 k-mesh, a smearing of 0.2 eV, coarser grids, larger cores for a host's late metals, and plane waves that fade out around 390 eV. r²SCAN's energies are single points at those structures, on a 5×5×5 mesh (interpolated from a coarser one) with that cutoff at 450 eV and a search for lower electronic and magnetic states, and are extrapolated from a smearing of 0.1 eV to none. PBEsol, RPBE and optB86b-vdW gave single points on the coarse mesh, with spin only where r²SCAN has moments and with those structures stretched to each one's own lattice, and take r²SCAN's correction for the mesh.", "definitions": "A solution energy is that of putting one guest atom in the crystal, and is positive where that costs energy. The guest comes from rhombohedral Sb. A removed host atom goes to a reservoir at either of two limits. Each is where the host meets that pure element (body-centred cubic Mo; face-centred cubic Al) or, if that comes first, where the other element's vacancies cost nothing. Each method has its own limits, which are named as in r²SCAN. These are outer bounds, which ignore antisites, the host's other compounds and any that the guest would form. A relaxation volume is by how much the defect would swell a free crystal, from the cell's pressure. The strain energy is roughly what that swelling would take off the solution energy, and hasn't been taken off. A route's highest saddle includes the making of any vacancy, and so is its activation energy in equilibrium, along its easiest direction. Routes and sites that aren't listed aren't compared, and may be lower.", "known_errors": "These solution energies haven't been checked against measurements. In compounds, activation energies were on average 51% off the measured ones, and 9 of 10 were too high. That misses our mark for the values. In tests, a final mesh 1.6 times as dense moved 9 solution energies by 0.03 eV on average (0.9% of their size, and 0.06 eV at most). Cells of twice the size moved 15 solution energies by 0.05 eV on average (1.4% of their size, and 0.19 eV at most). VASP in our DFT code's place moved 9 solution energies by 0.01 eV on average (0.3% of their size, and 0.03 eV at most).", "doubts": ["Some of these results are doubtful; see the notes after them."], "host": {"name": "Mo₃Al", "structure": "Cr₃Si type (A15)", "space_group": "Pm-3n (223)", "r²SCAN lattice constants, Å": [4.947, 4.947, 4.947], "r²SCAN bulk modulus, GPa": 235, "supercell": "128 sites, at least 13.99 Å from their images", "formation energy, eV per atom": {"r²SCAN": -0.26, "PBEsol": -0.24, "RPBE": -0.23, "optB86b-vdW": -0.23}, "r²SCAN mean Bader charges, e": {"Mo": -0.39, "Al": 1.18}, "r²SCAN chemical potentials, in eV from the pure elements'": {"Mo-rich": {"Mo": 0.0, "Al": -1.03}, "Al-rich": {"Mo": -0.34, "Al": 0.0}}}, "sites": {"on the Mo site": {"solution energy, eV": {"against pure Mo": {"r²SCAN": 2.54, "PBEsol": 2.39, "RPBE": 2.47, "optB86b-vdW": 2.52}, "Mo-rich": {"r²SCAN": 2.54, "PBEsol": 2.39, "RPBE": 2.47, "optB86b-vdW": 2.52}, "Al-rich": {"r²SCAN": 2.2, "PBEsol": 2.07, "RPBE": 2.16, "optB86b-vdW": 2.22}}, "agreement": "r²SCAN, PBEsol, RPBE and optB86b-vdW put its value against pure Mo from 2.39 to 2.54 eV, a spread of 6% of r²SCAN's value.", "in r²SCAN": {"guest's nearest atoms' distances, Å": {"Mo": [2.58, 2.58, 3.04, 3.04, 3.04, 3.05, 3.05, 3.05, 3.05, 3.05], "Al": [2.83, 2.83, 2.83, 2.83]}, "guest's Bader charge, e": -0.77, "guest's Bader volume, Å³": 20.9, "guest's moment, μB": 0.0, "relaxation volume, Å³": 6.9, "those distances in the perfect crystal, Å": {"Mo": [2.47, 2.47, 3.03, 3.03, 3.03, 3.03, 3.03, 3.03, 3.03, 3.03], "Al": [2.77, 2.77, 2.77, 2.77]}, "guest's distance from the site, Å": 0.0, "largest move of a host atom, Å": 0.1, "strain energy of the fixed cell, eV": 0.02, "atoms around the guest (x y z from it, Å)": "Mo 2.58 0.00 0.01; Mo -2.58 0.00 0.01; Al -1.27 0.00 -2.53; Al 1.27 2.53 0.01; Al 1.27 -2.53 0.00; Al -1.27 0.00 2.53; Mo 1.25 1.25 -2.48; Mo -1.25 2.48 -1.25; Mo 1.25 -1.26 -2.48; Mo -1.25 -2.48 -1.25; Mo -1.25 2.48 1.26; Mo 1.25 1.25 2.49; Mo 1.25 -1.25 2.48; Mo -1.25 -2.48 1.26"}}, "on the Al site": {"solution energy, eV": {"against pure Al": {"r²SCAN": 1.24, "PBEsol": 1.05, "RPBE": 1.27, "optB86b-vdW": 1.21}, "Mo-rich": {"r²SCAN": 0.22, "PBEsol": 0.1, "RPBE": 0.35, "optB86b-vdW": 0.3}, "Al-rich": {"r²SCAN": 1.24, "PBEsol": 1.05, "RPBE": 1.27, "optB86b-vdW": 1.21}}, "agreement": "r²SCAN, PBEsol, RPBE and optB86b-vdW put its value against pure Al from 1.05 to 1.27 eV, a spread of 18% of r²SCAN's value.", "in r²SCAN": {"guest's nearest atoms' distances, Å": {"Mo": [2.82, 2.82, 2.82, 2.82, 2.82, 2.82, 2.82, 2.82, 2.82, 2.82, 2.82, 2.82]}, "guest's Bader charge, e": -0.6, "guest's Bader volume, Å³": 18.8, "guest's moment, μB": 0.0, "relaxation volume, Å³": 5.7, "those distances in the perfect crystal, Å": {"Mo": [2.77, 2.77, 2.77, 2.77, 2.77, 2.77, 2.77, 2.77, 2.77, 2.77, 2.77, 2.77]}, "guest's distance from the site, Å": 0.0, "largest move of a host atom, Å": 0.05, "strain energy of the fixed cell, eV": 0.01, "atoms around the guest (x y z from it, Å)": "Mo 0.00 -2.52 1.25; Mo -1.25 0.00 2.52; Mo -2.52 1.25 0.00; Mo 1.25 0.00 -2.52; Mo 2.52 -1.25 0.00; Mo -2.52 -1.25 0.00; Mo 0.00 2.52 -1.25; Mo 2.52 1.25 0.00; Mo 0.00 -2.52 -1.25; Mo 1.25 0.00 2.52; Mo 0.00 2.52 1.25; Mo -1.25 0.00 -2.52"}}}, "compared": {"Mo-rich": {"lowest of these sites": {"r²SCAN": "Al site", "PBEsol": "Al site", "RPBE": "Al site", "optB86b-vdW": "Al site"}, "each route's highest saddle over the guest on its lowest site, eV": {"by Mo vacancies": {"r²SCAN": 7.59, "PBEsol": 7.56, "RPBE": 6.97, "optB86b-vdW": 7.22}}}, "Al-rich": {"lowest of these sites": {"r²SCAN": "Al site", "PBEsol": "Al site", "RPBE": "Al site", "optB86b-vdW": "Al site"}, "each route's highest saddle over the guest on its lowest site, eV": {"by Mo vacancies": {"r²SCAN": 5.89, "PBEsol": 5.97, "RPBE": 5.43, "optB86b-vdW": 5.7}}}}, "notes_on_the_results": {"doubts": ["The route by Mo vacancies has doubts, which its own record lists."]}, "run_times": ["r²SCAN relaxation of the perfect supercell, in our DFT code (128 atoms): 73 s on 16 vCPUs (AMD EPYC).", "r²SCAN single points at the full cutoff, on the fine mesh with a search for lower electronic states, and on the coarse mesh, in our DFT code, 3 runs (128 atoms): 38 to 40 s each on one H100.", "single points in PBEsol, RPBE, optB86b-vdW, in our DFT code, 3 runs (128 atoms): 12 s each on one H100.", "relaxations of a reference crystal or molecule in each functional, in our DFT code, 8 runs (1 to 8 atoms): 5 to 57 s each on 8 vCPUs (AMD EPYC).", "a search for single sites' forms with the learned potential PET-MAD-S 1.6, which only proposes structures, 2 runs (128 atoms): 80 to 171 s each on 4 vCPUs (Intel Xeon).", "r²SCAN relaxations of one site, in our DFT code, 2 runs (128 atoms): 132 to 172 s each on 8 vCPUs (AMD EPYC 9755)."]}